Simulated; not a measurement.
{"formula": "NaLiNi2F6", "space_group": "R3", "property": "magnetic ground state among collinear orders", "method": {"name": "r²SCAN+U (U = 2.4 eV on Ni)", "program": "dft", "known_error": "On oxides and halides with a U in our tests, it told rightly whether a magnet has a net moment or is an antiferromagnet in 158 of 184, missed measured ordered moments by 0.3 μB on average, and gave an order to 10 of 11 that really have none. Its competing phases and elements may have used any of our builds. Put on one zero, their energies agreed within 0.13 meV per atom in nine of ten, but about one magnetic run in fifty ended in another state."}, "notes": ["The moments are spins alone, and a site's is that within a sphere whose radius is about 0.4 of its atom's shortest bond.", "A label such as Ni1 counts that element's sites, in the structure's order.", "In our tests on five chlorides and bromides, the gap in r²SCAN with a U was up to 1.5 eV too narrow. We have tested no fluoride, whose gap may be several eV too narrow."], "caution": "Some of these results are doubtful; see the notes after them.", "structure": {"cell": {"a": 5.233, "c": 13.82}, "sites": [["Na", "3a", 0, 0, 0], ["Li", "3a", 0, 0, 0.487], ["Ni", "3a", 0, 0, 0.2837], ["Ni", "3a", 0, 0, 0.788], ["F", "9b", 0.0078, 0.3658, 0.5407], ["F", "9b", 0.0184, 0.6136, 0.0456]], "relaxed_in": "r²SCAN+U (U = 2.4 eV on Ni)", "starting_structure": "a calculated one from the Alexandria database"}, "values": {"magnetic_order": "ferrimagnetic", "kind_of_order_is_decided_in_this_method": true, "net_moment_μB_per_formula_unit": 0.0, "site_moments_μB": {"Ni1": 1.74, "Ni2": -1.74}, "list_of_orders": [{"order": "the ground state's order (spins opposed in all of the Ni1–Ni2 pairs at 3.76 Å and all at 3.84 Å)", "energy_meV_per_magnetic_atom": -31}, {"order": "spins opposed in none of the Ni1–Ni2 pairs at 3.76 Å and all at 3.84 Å", "energy_meV_per_magnetic_atom": -21}, {"order": "spins opposed in 2/3 of the Ni1–Ni2 pairs at 3.76 Å and 2/3 at 3.84 Å", "energy_meV_per_magnetic_atom": -21}, {"order": "spins opposed in 1/3 of the Ni1–Ni2 pairs at 3.76 Å and 2/3 at 3.84 Å", "energy_meV_per_magnetic_atom": -17.4}, {"order": "parallel spins", "energy_meV_per_magnetic_atom": 0}]}, "ground_state": {"method": "r²SCAN+U", "program": "dft", "energy_above_hull_meV_per_atom": 28}, "notes_on_the_results": {"notes": ["By their coarse meshes of k-points, the list's energies can be several meV off.", "Its opposed Ni moments are equal, as in an antiferromagnet, and it counts as ferrimagnetic only because no symmetry relates their sites. Spins are opposed in all of the Ni1–Ni2 pairs at 3.76 Å and in all at 3.84 Å. The pairs that F bridges at over 140° are Ni–F–Ni at 3.84 Å (147°), all opposed.", "This is the lowest state found from nine collinear starts. The list's distances and energies, per Ni, are from rougher runs with fewer k-points, on the structure relaxed from parallel spins. With the two compared states relaxed and with the full k-points, this state lies 32 meV per Ni below parallel spins. The list leaves out further states, from −13.4 up."]}}